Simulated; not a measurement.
{"fragment": "AlH2(hfac)", "formula": "AlC5H3O2F6", "abbreviations": {"hfac": "hexafluoroacetylacetonate, C5HO2F6"}, "face": "η₂-CuAl(001)", "about": "Part of a network of reactions for the thermal atomic layer deposition of CuAl on itself. The slab was cut from the crystal at rev-vdW-DF2's lattice (a = 12.064, b = 4.085, c = 6.914 Å), and is 11.3 Å thick, with its lowest 70% of atoms held and Al and Cu outermost. That cell is monoclinic, with β = 124.9°. In rev-vdW-DF2 it had the lowest surface energy of 43 endings of 6 low-index faces that aren't polar, each in its smallest cell, at chemical potentials midway between those of the film's equilibria with its two neighbouring solids. In rev-vdW-DF2's tests of this slab with Cl, CO and an adatom, a finer k-mesh than the energies' moved an energy of adsorption by up to 0.02 eV (1.6%), a wider cell (where the site was the same) by 0.01 eV (1.1%), and more held layers by 0.05 eV (3.6%), where the percentages are of those energies' mean size. The film is taken to be this form of the crystal, though it may grow in another, or be amorphous.", "method": "Plane-wave PAW DFT. rev-vdW-DF2 made the structures and vibrations, from starts that learned potentials proposed, and r²SCAN+rVV10, optB88-vdW and RPBE are single points on those structures. optB88-vdW is close kin to rev-vdW-DF2, so their agreement shows little, and RPBE has no dispersion, so it binds large fragments too weakly. A star marks what is adsorbed. Each fragment is alone in its cell on a clean face, where a film that grows is crowded and rough. Energies are electronic, with no zero-point energy unless they say so. The slab is Al72Cu66, with its lowest 96 atoms held, in a cell of 1.48 nm² by 30 Å, with a dipole correction. Its k-mesh is 2×2 shifted for structures and 3×3 shifted for energies, which are extrapolated from a Gaussian smearing of 0.2 eV. Each energy had a search for lower electronic states. rev-vdW-DF2's also tested for a magnet, and the other methods have spin only where it found one. Free molecules and solids were relaxed in rev-vdW-DF2 too, in cells and meshes of their own, and each method has one cutoff for them and the slab. Atoms count as bonded within 1.22 times the sum of their covalent radii plus 0.1 Å, and hollows of different stacking aren't told apart. Wavenumbers are with the slab held still, so by the reduced mass the stretch of a bond to one of its atoms is too low, by up to about half where that atom is much the lighter.", "search": "The learned potential PET-MAD relaxed 112 starts, which were made by docking it at random sites. It then tried 96 changes to the lowest. Another learned potential relaxed 144 more starts. DFT relaxed 4 of the proposed structures.", "known_errors": ["Against 9 binding energies of H, O and small molecules on Ru, Rh and Ir, derived from measurements, the mean absolute error was 0.33 eV (29% of the mean size) in rev-vdW-DF2, 0.49 (43%) in r²SCAN+rVV10, 0.33 (29%) in optB88-vdW and 0.29 (25%) in RPBE. In rev-vdW-DF2, all of them were too strong. RPBE's error is mostly that of NH₃ and two alkanes, which it binds too weakly or not at all. In rev-vdW-DF2, 7 differences between them of over 0.2 eV (0.61 on average) were 25% off, and 100% had the right sign. So rev-vdW-DF2 missed our pass mark (0.2 eV and 25%, with differences under 50% off and 85% right in sign). Trends between faces are barely tested. No measured case had a halogen, a precursor or a large ligand, or was on Mo or a compound.", "In all 26 whole reactions that were checked against tabulated enthalpies (of metal halides, carbonyls and RuO₄), all four methods put the way from the gaseous precursor to the film too far uphill, by a mean 1.6 to 1.9 eV a molecule (47% to 57% of the mean size). Their spread doesn't show this error, and how it's shared among the steps is unknown.", "A random 75 early fragments were searched again, about three times as hard and from another seed. In rev-vdW-DF2 that found a state over 0.1 eV lower (3% of a mean formation energy) in 6 of them, by at most 0.8 eV. The larger ones among them had had about 50 to 65 starts on PET-MAD, where later ones have 112."], "first_starts_that_became_something_else_on_PET-MAD": {"AlH2(CF2C(O)CHC(CF3)O)* + F*": 27, "AlH(hfac)* + H*": 12, "AlH2(CF2C(O)CHC(CF2)O)* + 2 F*": 3, "AlH(CF2C(O)CHC(CF3)O)* + F* + H*": 3, "others": 3}, "adsorption_energy_eV": {"reaction": "AlH2(hfac)(g) → AlH2(hfac)*", "rev-vdW-DF2": -3.37, "r²SCAN+rVV10": -3.68, "optB88-vdW": -3.6, "RPBE": -1.63, "range": "2.05 eV, 67% of their mean size (0.31 eV without RPBE)", "signs": "agree"}, "formation_energy_eV": {"reaction": "Al(solid) + 2 H2O(g) + 5 CH4(g) + 6 HF(g) → AlH2(hfac)* + 13.5 H2(g)", "rev-vdW-DF2": 5.41, "r²SCAN+rVV10": 5.9, "optB88-vdW": 4.71, "RPBE": 8.87, "range": "4.16 eV, 67% of their mean size (1.19 eV without RPBE)", "signs": "agree"}, "desorption": {"about": "Whole, by detailed balance with an ideal gas, assuming that every collision sticks with no barrier, on 15 sites a nm². It may react sooner. The adsorbate's atoms vibrate harmonically on a rigid slab, with imaginary modes and those under 50 cm⁻¹ raised to that, which understates the entropy of what is loosely bound.", "°C": [200, 300, 400], "rev-vdW-DF2_zero_point_change_on_adsorbing_eV": -0.02, "free_energy_of_adsorption_at_10_Pa_eV": {"rev-vdW-DF2": [-1.87, -1.55, -1.24], "r²SCAN+rVV10": [-2.18, -1.86, -1.55], "optB88-vdW": [-2.09, -1.78, -1.47], "RPBE": [-0.12, 0.19, 0.5]}, "log10_rate_constant_per_s": {"rev-vdW-DF2": [-16.1, -9.9, -5.6], "r²SCAN+rVV10": [-19.5, -12.7, -7.9], "optB88-vdW": [-18.6, -11.9, -7.3], "RPBE": [2.4, 5.4, 7.4], "range": [21.9, 18.1, 15.3], "range_without_RPBE": [3.4, 2.8, 2.3]}}, "in_rev-vdW-DF2": {"bonded": "Al to 3 Al and 1 Cu; H to 1 Al; O to 1 Al (×2); C to 1 Al", "bonds_to_the_slab_Å": {"Al1–Cu(s)": [2.71], "Al1–Al(s)": [2.84, 2.88, 3.17], "H3–Al(s)": [1.67], "O4–Al(s)": [1.9], "C8–Al(s)": [2.21], "O9–Al(s)": [1.84]}, "own_bonds_Å": {"Al1–H2": 1.58, "Al1–H3": 1.92, "Al1–O4": 1.9, "O4–C5": 1.4, "C5–C6": 1.34, "C6–C8": 1.48, "Al1–O9": 1.97, "C8–O9": 1.45, "C8–C10": 1.52, "C10–F11": 1.36, "C10–F12": 1.36, "C10–F13": 1.37, "C5–C14": 1.51, "C14–F15": 1.35, "C14–F16": 1.37, "C14–F17": 1.35}, "bader_charge_e": -1.99, "bader_charges_e": {"Al1": 2.15, "O4": -1.43, "C5": 0.45, "C6": -0.0, "C8": 0.03, "O9": -1.42, "C10": 1.7, "F11": -0.62, "F12": -0.64, "F13": -0.66, "C14": 1.73, "F15": -0.61, "F16": -0.64, "F17": -0.63}, "work_function_eV": {"clean": 4.1, "with_it": 4.78}, "d_band_centre_of_the_bonded_atoms_when_clean_eV": -3.42, "largest_move_of_a_slab_atom_Å": 0.46, "wavenumbers_cm-1": "36 40 53 55 61 83 103 145 152 189 202 219 265 274 290 312 338 359 397 426 468 478 482 511 531 560 576 592 618 645 672 684 740 778 839 850 868 925 994 1042 1059 1075 1101 1134 1174 1261 1293 1558 1637 1895 3105", "poses_and_their_eV_above_it_on_the_structures_mesh": [["Al to 3 Al and 1 Cu; H to 1 Al; O to 1 Al (×2); C to 1 Al", 0.0], ["Al to 2 Al and 1 Cu; H to 1 Cu; O to 1 Al (×2); C to 1 Al", 0.28], ["Al to 3 Al and 2 Cu; H to 1 Cu; H to 1 Al; O to 1 Al (×2); C to 1 Al", 0.29]], "structure_Å": "Al1 0.00 0.00 1.94; H2 -0.52 -0.29 3.40; H3 0.71 -1.77 1.71; O4 1.84 0.50 1.87; C5 2.22 1.54 2.71; C6 1.57 2.72 2.79; H7 1.98 3.46 3.48; C8 0.34 3.09 2.07; O9 -0.39 1.91 1.64; C10 -0.55 3.89 3.01; F11 -0.90 3.21 4.13; F12 0.08 5.02 3.40; F13 -1.73 4.27 2.42; C14 3.38 1.18 3.59; F15 3.06 0.13 4.39; F16 4.48 0.79 2.88; F17 3.75 2.21 4.38; Al(s) 0.29 -2.26 0.17; Al(s) -1.12 1.71 -0.03; Cu(s) -1.78 -0.72 0.02; Al(s) 2.50 0.63 0.09; Al(s) 1.00 4.28 0.32"}, "run_times": ["a search for a fragment's poses with the learned potential PET-MAD (155 atoms): 1,961 s on 16 vCPUs (AMD EPYC).", "relaxations with a learned potential, and not DFT (155 atoms): 37 s on one shared H100.", "rev-vdW-DF2 relaxation of a slab, 5 runs (138 to 155 atoms): 83 to 306 s each on 16 vCPUs (AMD EPYC, Intel Xeon).", "rev-vdW-DF2 single point on a slab, with a search for lower electronic states, 2 runs (138 atoms): 58 to 892 s each on 16 vCPUs (AMD EPYC, Intel Xeon).", "r²SCAN+rVV10 single point on a slab, with a search for lower electronic states, 2 runs (138 to 155 atoms): 311 to 472 s each on 16 vCPUs (AMD EPYC, Intel Xeon).", "optB88-vdW single point on a slab, with a search for lower electronic states, 2 runs (138 to 155 atoms): 157 to 238 s each on 16 vCPUs (Intel Xeon).", "RPBE single point on a slab, with a search for lower electronic states, 2 runs (138 to 155 atoms): 138 to 166 s each on 16 vCPUs (Intel Xeon).", "a run of the DFT code that needed more memory (155 atoms): 957 s on 16 vCPUs (Intel Xeon).", "rev-vdW-DF2 single point on a slab, with a search for lower electronic states (155 atoms): 273 s on 32 vCPUs (AMD EPYC).", "rev-vdW-DF2 force constants of an adsorbate by finite differences in the DFT code, 3 runs (155 atoms): 1,938 to 4,099 s each on 16 vCPUs (Intel Xeon)."]}